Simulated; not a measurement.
{"formula": "Ga3AlP4", "space_group": "P-43m", "property": "a dopant's or impurity's charge states, levels and formation energy", "of": {"defect": "Co on Al's site"}, "series": ["Guests on Al's site in Ga3AlP4 (P-43m)", "Co on Al's site in different crystals"], "results": {"r²SCAN": {"method": {"name": "r²SCAN supercell at one k-point, searched from several starting structures in PBEsol, corrected for its size, and set against HSE06's band edges, with the energies of the states that are stable or nearly so from a larger supercell of 96 atoms", "program": "VASP 6.6.1 for the supercells and the alignment of the band edges, and our DFT code for the host's permittivities, gap in HSE06 and competing phases, with our own scripts for the search, the relaxations and the size correction", "known_error": "As it's run here, against 45 measured levels of 3d metals on a site (19 in Si or Ge), this method was 0.21 eV off on average, or 17% of the gap (101% at worst), and mostly too high, where guessing mid-gap is 24% off. Any that it didn't find in the gap (8) count as at its edge. That missed our pass mark, since it often mistook the change from one guest to another. As it's run here, 30 levels of 3d metals were 0.19 eV from measured ones on average, or 22% of their mean depth, and mostly too high. Any that it didn't find in the gap (1) count as at its edge. The tests of the method as it's run here weren't blind: the calculation, and our rules for which values count, were refined after results on those cases had been seen, though nothing was fitted to them. With earlier builds and no larger supercell, a blind test passed our mark on 28 levels of Ti to Cu, nearly all in tetrahedral semiconductors, whose depths were 0.18 eV from measured ones on average (21% of the mean depth), though both in gaps of over 3.5 eV were 0.8 eV too high. Formation energies were checked only for 8 interstitial 3d metals in Si, and were 0.43 eV (16%) from measured ones on average, and mostly too low.", "formation_energies": "They are VASP's, all lowered by 0.03 eV, which is our DFT code's difference from it on single points at a charge of −1, each with its own elements. That is because VASP's PAW files here are lighter."}, "values": {"host_band_gap_in_HSE06_eV": 2.29, "stable_charges": [1, 0, -1, -2], "transition_levels": [{"charges": "+1/0", "above_valence_band_eV": 0.28, "below_conduction_band_eV": 2.01}, {"charges": "0/-1", "above_valence_band_eV": 0.63, "below_conduction_band_eV": 1.66}, {"charges": "-1/-2", "above_valence_band_eV": 2.13, "below_conduction_band_eV": 0.15}], "formation_energy_with_fermi_level_at_valence_band_top_eV": {"+2": 1.57, "+1": 1.43, "0": 1.71, "-1": 2.33, "-2": 4.47, "-3": 7.43}, "formation_energy_with_fermi_level_in_mid_gap_eV": 1.19, "growth_for_these_energies": {"favours_the_defect": "most", "chemical_potentials_from_elements_at_0_K_eV": {"Co": -0.38, "Al": -0.83}, "in_equilibrium_with": ["solid CoP from the Materials Project", "solid AlP from the Materials Project"]}, "unpaired_electrons": {"+1": 1, "0": 2, "-1": 3, "-2": 2}}, "bader_charges": {"method": "Bader's partition of r²SCAN's density in our DFT code, on VASP's structures and spins, in units of e. They are usually much smaller than formal charges.", "by_the_cell's_charge": {"+1": {"guest": 0.42, "atom_that_it_replaces": 2.21, "nearest_neighbours": [{"element": "P", "count": 4, "mean_charge": -0.71, "in_the_perfect_crystal": -1.24}]}, "0": {"guest": 0.52, "atom_that_it_replaces": 2.21, "nearest_neighbours": [{"element": "P", "count": 4, "mean_charge": -0.8, "in_the_perfect_crystal": -1.24}]}, "−1": {"guest": 0.59, "atom_that_it_replaces": 2.21, "nearest_neighbours": [{"element": "P", "count": 4, "mean_charge": -0.89, "in_the_perfect_crystal": -1.24}]}, "−2": {"guest": 0.41, "atom_that_it_replaces": 2.21, "nearest_neighbours": [{"element": "P", "count": 4, "mean_charge": -0.88, "in_the_perfect_crystal": -1.24}]}}}, "second_code": {"method": "Our DFT code repeated the stable states in r²SCAN as single points on VASP's structures and spins, with its own PAW files and its own energies of the elements. It then searched each for a lower electronic state, with the spin free and the atoms held. The structures, the band edges, any change in a larger supercell and any hydrogen-like estimate are taken from the first calculation, so those aren't checked.", "levels_above_valence_band": {"(+1/0)": {"VASP_eV": 0.28, "dft_eV": 0.27, "difference_as_percent_of_the_gap": -0.4}, "(0/−1)": {"VASP_eV": 0.63, "dft_eV": 0.61, "difference_as_percent_of_the_gap": -0.7}, "(−1/−2)": {"VASP_eV": 2.13, "dft_eV": 2.13, "difference_as_percent_of_the_gap": -0.3}}, "formation_energy_from_the_elements_in_mid_gap": {"VASP_eV": 1.67, "dft_eV": 1.65, "difference_as_percent": -1.6}, "search_by_charge": {"+1": "It found no state more than 0.05 eV lower.", "0": "It found no state more than 0.05 eV lower.", "−1": "It found no state more than 0.05 eV lower.", "−2": "It found no state more than 0.05 eV lower."}}}, "HSE06": {"method": {"name": "HSE06 supercell at one k-point, with the atoms relaxed from where r²SCAN left them after a search in PBEsol, and corrected for its size, with r²SCAN's changes of energy in a larger supercell of 96 atoms", "program": "Our DFT code, after the semilocal runs in VASP 6.6.1, with our own scripts for the search, the relaxations and the size correction", "known_error": "As it's run here, against 45 measured levels of 3d metals on a site (19 in Si or Ge), this method was 0.18 eV off on average, or 16% of the gap (101% at worst), where guessing mid-gap is 24% off. Any that it didn't find in the gap (7) count as at its edge. That missed our pass mark, since it often mistook the change from one guest to another. As it's run here, 30 levels of 3d metals were 0.18 eV from measured ones on average, or 21% of their mean depth. Any that it didn't find in the gap (5) count as at its edge. The tests of the method as it's run here weren't blind: the calculation, and our rules for which values count, were refined after results on those cases had been seen, though nothing was fitted to them."}, "values": {"host_band_gap_eV": 2.29, "stable_charges": [0, -1], "transition_levels": [{"charges": "0/-1", "above_valence_band_eV": 0.3, "below_conduction_band_eV": 1.99}], "capture_of_a_carrier": {"charge_before": 0, "captures": "electron", "zero_phonon_line_eV": 1.99, "relaxation_energy_eV": 0.17, "mean_phonon_energy_meV": 31, "huang_rhys_factor": 5.3, "classical_barrier_to_nonradiative_capture_eV": 5.0, "emission_peak_if_radiative_eV": 1.82, "emission_width_at_300_K_eV": 0.23}}}, "DD-RSH-CAM": {"method": {"name": "DD-RSH-CAM supercell at one k-point, with the atoms relaxed from where r²SCAN left them after a search in PBEsol, and corrected for its size, with r²SCAN's changes of energy in a larger supercell of 96 atoms", "program": "Our DFT code, after the semilocal runs in VASP 6.6.1, with our own scripts for the search, the relaxations and the size correction", "known_error": "As it's run here, against 42 measured levels of 3d metals on a site (19 in Si or Ge), this method was 0.23 eV off on average, or 19% of the gap (89% at worst), where guessing mid-gap is 24% off. Any that it didn't find in the gap (7) count as at its edge. That missed our pass mark, since it often mistook the change from one guest to another. It gave no value for 3 more. As it's run here, 27 levels of 3d metals were 0.44 eV from measured ones on average, or 51% of their mean depth. We count that as a miss. Any that it didn't find in the gap (7) count as at its edge. It gave no value for 3 more, which may be the harder ones. The tests of the method as it's run here weren't blind: the calculation, and our rules for which values count, were refined after results on those cases had been seen, though nothing was fitted to them."}, "values": {"host_band_gap_eV": 2.38, "stable_charges": [0, -1], "transition_levels": [{"charges": "0/-1", "above_valence_band_eV": 0.24, "below_conduction_band_eV": 2.13}], "capture_of_a_carrier": {"charge_before": 0, "captures": "electron", "zero_phonon_line_eV": 2.13, "relaxation_energy_eV": 0.13, "mean_phonon_energy_meV": 32, "huang_rhys_factor": 4.0, "classical_barrier_to_nonradiative_capture_eV": 7.64, "emission_peak_if_radiative_eV": 2.0, "emission_width_at_300_K_eV": 0.21}}}}, "formation_energy_from_the_elements_in_mid_gap": {"about": "The guest comes from its element at 0 K, and any atom that it replaces returns to its own, so no compound limits their chemical potentials. The Fermi level is in the middle of HSE06's gap, and each method has its own lowest charge there. The elements have r²SCAN's structures and magnetic orders in each method, but for weak moments and moves worth under 0.05 eV, and any change that r²SCAN found in a larger supercell is added in each. Unless it's noted otherwise, the r²SCAN and rev-vdW-DF2 values are VASP's, shifted by our DFT code's difference from it on single points in r²SCAN. The HSE06 value comes from the same code and supercells as its levels, with no dispersion forces. The rev-vdW-DF2 value comes from single points in VASP on r²SCAN's structures and spins, at each charge within 0.5 eV of the lowest in r²SCAN. HSE06's and rev-vdW-DF2's formation energies haven't been checked against measurements. HSE06's value rests on elemental Co, and a hybrid is poorly suited to a magnetic metal.", "r²SCAN": {"program": "VASP, shifted towards our DFT code", "charge": -1, "energy_eV": 1.65}, "HSE06": {"program": "our DFT code", "charge": -1, "energy_eV": 0.98, "by_charge_with_fermi_level_at_valence_band_top_eV": {"0": 1.82, "−1": 2.12}}, "rev-vdW-DF2": {"program": "VASP, shifted towards our DFT code", "charge": -1, "energy_eV": 1.9}, "agreement": {"on_the_sign": "they agree", "spread_eV": 0.92, "spread_as_percent_of_the_mean_size": 61}}, "explaining_quantities": {"about": "These are for the first supercell, and the charges that came out stable, except those whose energy is only an estimate. Each functional relaxes from the last one's structure, and stops once it's predicted to gain under 8 meV more (16 in r²SCAN, after its first step), so distances may be a few hundredths of an Å off its own minimum, or still the last one's. One k-point can split bonds that should be equal, by as much as 6% for a soft centre in a narrow gap, and so a splitting of that size doesn't show a real distortion. A guest's move off its site may be false too. Orbitals are Kohn–Sham ones at the supercell's one k-point, which misses the band edges, and count from that functional's own valence-band top with no correction for the cell's charge, so they aren't transition levels. The nearest atoms needn't all be bonded.", "host_band_edges_on_r²SCAN's_structure_with_the_mean_potentials_aligned": {"r²SCAN": {"valence_band_top_eV": 0.0, "conduction_band_bottom_eV": 1.89}, "HSE06": {"valence_band_top_eV": -0.26, "conduction_band_bottom_eV": 2.03}}, "host_static_permittivity_in_r²SCAN_principal_values": [10.9, 10.9, 10.9], "r²SCAN": {"moments_and_shares": "within VASP's atomic spheres", "nearest_atoms_of_the_replaced_atom_Å": {"P": [2.36, 2.36, 2.36, 2.36]}, "by_charge": {"+1": {"nearest_atoms_Å": {"P": [2.2, 2.2, 2.2, 2.2]}, "guest_off_its_site_Å": 0.05, "largest_move_of_a_host_atom_Å": 0.2, "the_cell's_moment_μB": 1, "moment_on_the_guest_μB": 0.92, "highest_filled_orbital": {"eV": -0.23, "percent_on_the_guest": 32}, "lowest_empty_orbital": {"eV": 0.18, "percent_on_the_guest": 43}}, "0": {"nearest_atoms_Å": {"P": [2.24, 2.24, 2.24, 2.24]}, "guest_off_its_site_Å": 0.0, "largest_move_of_a_host_atom_Å": 0.16, "the_cell's_moment_μB": 2, "moment_on_the_guest_μB": 1.62, "highest_filled_orbital": {"eV": -0.11, "percent_on_the_guest": 30}, "lowest_empty_orbital": {"eV": 0.24, "percent_on_the_guest": 39}}, "-1": {"nearest_atoms_Å": {"P": [2.27, 2.27, 2.27, 2.27]}, "guest_off_its_site_Å": 0.0, "largest_move_of_a_host_atom_Å": 0.09, "the_cell's_moment_μB": 3, "moment_on_the_guest_μB": 2.15, "highest_filled_orbital": {"eV": 0.0, "percent_on_the_guest": 31}, "lowest_empty_orbital": {"eV": 1.59, "percent_on_the_guest": 74}}, "-2": {"nearest_atoms_Å": {"P": [2.25, 2.25, 2.28, 2.28]}, "guest_off_its_site_Å": 0.12, "largest_move_of_a_host_atom_Å": 0.16, "the_cell's_moment_μB": 2, "moment_on_the_guest_μB": 1.69, "highest_filled_orbital": {"eV": 1.26, "percent_on_the_guest": 73}, "lowest_empty_orbital": {"eV": 2.2, "percent_on_the_guest": 26}}}}, "HSE06": {"moments_and_shares": "Hirshfeld's and Voronoi's, in our DFT code", "nearest_atoms_of_the_replaced_atom_Å": {"P": [2.36, 2.36, 2.36, 2.36]}, "by_charge": {"0": {"nearest_atoms_Å": {"P": [2.32, 2.32, 2.32, 2.32]}, "guest_off_its_site_Å": 0.0, "largest_move_of_a_host_atom_Å": 0.09, "the_cell's_moment_μB": 2, "moment_on_the_guest_μB": 2.24, "highest_filled_orbital": {"eV": -0.33, "percent_on_the_guest": 10}, "lowest_empty_orbital": {"eV": 0.24, "percent_on_the_guest": 15}}, "-1": {"nearest_atoms_Å": {"P": [2.32, 2.32, 2.32, 2.32]}, "guest_off_its_site_Å": 0.0, "largest_move_of_a_host_atom_Å": 0.04, "the_cell's_moment_μB": 3, "moment_on_the_guest_μB": 2.47, "highest_filled_orbital": {"eV": -0.24, "percent_on_the_guest": 12}, "lowest_empty_orbital": {"eV": 2.49, "percent_on_the_guest": 23}}}}, "DD-RSH-CAM": {"moments_and_shares": "Hirshfeld's and Voronoi's, in our DFT code", "nearest_atoms_of_the_replaced_atom_Å": {"P": [2.35, 2.35, 2.35, 2.35]}, "by_charge": {"0": {"nearest_atoms_Å": {"P": [2.38, 2.39, 2.39, 2.42]}, "guest_off_its_site_Å": 0.01, "largest_move_of_a_host_atom_Å": 0.08, "the_cell's_moment_μB": 2, "moment_on_the_guest_μB": 2.67, "highest_filled_orbital": {"eV": -0.39, "percent_on_the_guest": 6}, "lowest_empty_orbital": {"eV": 0.2, "percent_on_the_guest": 9}}, "-1": {"nearest_atoms_Å": {"P": [2.38, 2.38, 2.38, 2.38]}, "guest_off_its_site_Å": 0.0, "largest_move_of_a_host_atom_Å": 0.03, "the_cell's_moment_μB": 3, "moment_on_the_guest_μB": 2.77, "highest_filled_orbital": {"eV": -0.33, "percent_on_the_guest": 7}, "lowest_empty_orbital": {"eV": 2.72, "percent_on_the_guest": 3}}}}}, "structure": {"host": {"relaxed_in": "r²SCAN", "relaxed_by": "our DFT code", "cell": {"a": 5.459}, "sites": [["Ga", "3c", 0, 0.5, 0.5], ["Al", "1a", 0, 0, 0], ["P", "4e", 0.25, 0.25, 0.25]], "starting_structure": "an ordered model of a disordered alloy, made by putting other elements into a structure from the Materials Project or the Crystallography Open Database and relaxing it with the learned potential PET-OMat"}, "defect_in_r²SCAN": {"supercell_vectors_Å": [[-5.459, -5.459, 5.459], [-5.459, 5.459, 5.459], [-5.459, 0.0, -10.919]], "the_16_nearest_atoms_from_the_guest_by_charge_Å": {"+1": [["P", 1.26, 1.3, 1.24], ["P", -1.28, 1.31, -1.23], ["P", 1.34, -1.17, -1.29], ["P", -1.34, -1.16, 1.31], ["Ga", 0.03, -2.62, 2.69], ["Ga", -0.02, -2.62, -2.69], ["Ga", -2.72, -2.63, -0.01], ["Ga", 2.73, -2.64, 0.02], ["Ga", -2.72, 0.02, -2.7], ["Ga", 2.72, 0.02, 2.7], ["Ga", 0.03, 2.74, -2.69], ["Ga", -0.03, 2.74, 2.7], ["Ga", 2.72, 2.76, -0.04], ["Ga", -2.72, 2.76, 0.04], ["Ga", -2.75, 0.08, 2.75], ["Ga", 2.75, 0.07, -2.75]], "0": [["P", 1.31, 1.23, 1.33], ["P", -1.33, -1.22, 1.32], ["P", -1.32, 1.23, -1.32], ["P", 1.32, -1.23, -1.32], ["Ga", -2.7, -2.66, -0.01], ["Ga", 0.01, -2.67, 2.7], ["Ga", 2.7, 2.67, -0.01], ["Ga", 2.7, -2.66, 0.0], ["Ga", 0.0, 2.67, -2.7], ["Ga", 0.0, -2.67, -2.7], ["Ga", -2.7, 2.67, 0.0], ["Ga", 0.0, 2.67, 2.7], ["Ga", 2.74, -0.01, 2.74], ["Ga", -2.74, -0.01, -2.74], ["Ga", -2.76, 0.01, 2.75], ["Ga", 2.76, 0.0, -2.75]], "-1": [["P", 1.31, 1.31, 1.31], ["P", -1.31, 1.31, -1.31], ["P", 1.31, -1.31, -1.31], ["P", -1.31, -1.32, 1.31], ["Ga", -2.7, 2.7, -0.02], ["Ga", 0.01, 2.7, 2.7], ["Ga", 2.7, 0.02, 2.7], ["Ga", -2.7, 0.02, -2.71], ["Ga", 2.7, 2.7, 0.01], ["Ga", -0.01, 2.7, -2.71], ["Ga", -2.71, -0.03, 2.71], ["Ga", -2.7, -2.71, 0.02], ["Ga", -0.02, -2.71, 2.7], ["Ga", 2.71, -2.71, -0.03], ["Ga", 0.03, -2.71, -2.71], ["Ga", 2.71, -0.03, -2.71]], "-2": [["P", 1.36, -1.19, -1.35], ["P", -1.36, -1.18, 1.36], ["P", -1.28, 1.4, -1.26], ["P", 1.26, 1.4, 1.28], ["Ga", 2.71, -2.59, -0.05], ["Ga", 0.06, -2.59, -2.71], ["Ga", -2.72, -2.58, 0.07], ["Ga", -0.07, -2.59, 2.72], ["Ga", 2.68, 0.17, 2.69], ["Ga", -2.69, 0.18, -2.68], ["Ga", 2.73, 0.08, -2.73], ["Ga", -0.05, 2.8, -2.67], ["Ga", 2.67, 2.8, 0.05], ["Ga", -2.74, 0.07, 2.74], ["Ga", 0.04, 2.8, 2.69], ["Ga", -2.69, 2.8, -0.04]]}}}, "notes": {"on all the methods": ["Charges from +2 to −4 were calculated, in a supercell of 48 atoms whose images lie 9.5 Å apart. There, at one mean-value k-point, away from Γ, VASP relaxed 54 defect structures with PBEsol, and then, with r²SCAN, the best at each charge that the defect held. A relaxation stops, often at its first step in the second functional, once it is predicted to gain under 4 meV more in the first or 8 meV in the second (16 after its first step), and that gain is counted. One that runs out of steps may have up to 50 meV left. The size correction (after Kumagai and Oba) uses a static permittivity of 10.9. Of the structures in PBEsol, 20 began from random distortions, at charges of +2, +1, 0, −1 and −2. Where PBEsol left other forms near the best there, the lowest few were relaxed in r²SCAN too. That stage found no clearly lower state that is counted.", "An electron that might trap itself beside it wasn't sought.", "Only the nearest neighbours are listed, so longer bonds may be left out.", "Every value leaves out spin–orbit coupling, which in r²SCAN narrows the host's gap by 0.02 eV (1%).", "The host was relaxed with its symmetry kept. On a coarser k-mesh that both codes took, VASP's gap with the supercell's PAW files differs from our DFT code's in HSE06 by +0.000 eV (+0.0%), and in DD-RSH-CAM by +0.007 eV (+0.3%).", "DD-RSH-CAM's share of exact exchange comes from the electronic permittivity in r²SCAN, and wasn't made self-consistent. Fitted to the screening in the random-phase approximation on r²SCAN's bands, its inverse range is 1.25 Å⁻¹.", "The search can still miss a lower structure. In 91 settled defects of a random sample, twelve further random starting structures at each charge that they held lowered the least energy at some Fermi level by over 0.1 eV in 11, in r²SCAN's first supercell. The median of those falls was 0.4 eV (17% of the gap), and the largest 1.9 eV. Counting unstable charges too, 27 of 424 states fell by over 0.1 eV. This record's values include no such further random structures.", "To scale any error here, 0.1 eV is 4.4% of this crystal's gap in HSE06. The tests and other runs of ours that the methods' notes cite mostly used earlier builds of the programs."], "on r²SCAN": ["Aligned by the mean electrostatic potential, HSE06's valence-band top lies 0.26 eV below r²SCAN's, and its conduction-band bottom 0.14 eV above r²SCAN's, whose gap is 1.89 eV with the supercell's settings. Unless it is said below, a deep level stays put while those edges move, so its depth changes by that edge's shift.", "With r²SCAN, VASP also relaxed the states that are stable or nearly so in a larger supercell, of 96 atoms whose images lie 13.4 Å apart, and corrected them likewise. That changed their energies by −0.55 eV at +2, −0.44 eV at +1, −0.26 eV at 0, −0.06 eV at −1 and −0.02 eV at −2. The results include those changes, while the structures and the relaxation that follows a capture are the first cell's. Any other charge takes the change of the nearest one that was repeated. Counting from the valence-band top, the first cell alone gave (+1/0) at 0.09 eV; (0/−1) at 0.43 eV; (−1/−2) at 2.09 eV. A still larger cell might move (+1/0) and (0/−1) by up to as much again, either way.", "At a charge of 0, with two unpaired electrons and 91% of the atoms' spin on one Co, it has 4 P at 2.24 Å, where Al had 4 P at 2.36 Å. At a charge of −1, with three unpaired electrons and 86% of the atoms' spin on one Co, it has 4 P at 2.27 Å, where Al had 4 P at 2.36 Å. At a charge of +1, with one unpaired electron and 79% of the atoms' spin on one Co, it has 4 P at 2.20 Å, where Al had 4 P at 2.36 Å. At a charge of −2, with two unpaired electrons and 92% of the atoms' spin on one Co, it has 4 P at 2.26 Å, where Al had 4 P at 2.36 Å.", "These energies put the crystal 3 meV per atom above its competing phases of other formulas, which is within the functional's error, so it is taken as level with them, which narrows the chemical potentials' range or fixes them.", "The atoms then move, by 2.0 amu^½ Å in mass-weighted distance, and give 0.26 eV to phonons, so the emission peaks at 1.40 eV. Of that relaxation, 0.05 eV is the correction for the cell's size, mostly for the ions' polarisation beyond it. The motion and its forces are only those within the cell. By the forces that set off that motion, the phonons' mean energy is 34 meV, and so the Huang–Rhys factor is 7.6. That makes the band 0.22 eV wide at half its height in the cold, and 0.29 eV at 300 K. The two states' parabolas cross 1.9 eV up, which is the classical barrier to capture without light. Any error in HSE06's gap passes into these energies. Stiff modes rule the phonons' mean energy, so the Huang–Rhys factor is a lower bound. This isn't the light of a transition within Co's own d or f shells, which wasn't calculated. In our tests of an earlier version of this method in GaN, emission peaks were 0.15 to 0.9 eV too low, or 4 to 26% of its gap.", "Where Co has a partly filled d or f shell, its levels are less sure, since r²SCAN misplaces such a shell. That near the conduction-band bottom, and at so high a charge, (−1/−2) may not lie in the gap at all, given the error of the correction for the cell's size.", "With the Fermi level at the valence-band top, the formation energy is 10.62 eV at a charge of −4. By these runs that charge is never stable, and in a larger cell the defect may not keep it.", "With the Fermi level less than 0.05 eV below the conduction-band bottom its energy is below zero, so it would form until it had pushed the Fermi level back.", "The size correction reaches 1.6 eV in the first supercell, so the energy at a charge of −3 is less sure.", "The chemical potentials rest on energies at 0 K in r²SCAN, by our DFT code, of the elements, the host and any competing phases, each relaxed within its symmetry and searched for lower magnetic states in small cells. Those phases were picked from lists of known and predicted crystals by earlier calculations and learned potentials' estimates, so one may have been missed. Unmeasured cells that seem to be only the host with a little of the guest weren't counted.", "The formation energy depends only on the difference between the two chemical potentials, and other pairs may give the same."], "on HSE06": ["Our DFT code then relaxed the perfect cell and nine of the defect's structures in HSE06, on the same lattice. The perfect cell's atoms hardly moved. The valence-band top and the gap of 2.29 eV are HSE06's by our DFT code for the crystal's own cell, whose atoms were relaxed likewise, but on a k-mesh and with its symmetry kept. That hardly changed the gap.", "At each structure's end our DFT code searched for a lower electronic state, with the net spin free. The atoms were held in that search, so it can miss a state that is lower only once they have moved. At a charge of +2 the state that counts is that search's, with opposed moments and no net spin, and lies 0.25 eV below the state with no net spin from which the search began, which is part of its gain on relaxing. At a charge of −4 it found a state 0.10 eV lower, with a net moment of 0.0 μB, which isn't counted, since a carrier is in a band or a wide orbital there, which gains too much by exchange with itself in so small a cell.", "With r²SCAN, VASP also relaxed the states that are stable or nearly so in a larger supercell, of 96 atoms whose images lie 13.4 Å apart, and corrected them likewise. That changed their energies by −0.55 eV at +2, −0.44 eV at +1, −0.26 eV at 0, −0.06 eV at −1 and −0.02 eV at −2. HSE06 wasn't run in that cell, and its energies at those charges are given the same changes. A still larger cell might move a level by up to as much again, either way. Any other charge takes the change of the nearest one that was repeated.", "As the Fermi level rises through the gap, the defect's charge goes from 0 to −1. (0/−1) lies 0.30 eV above the valence-band top and 1.99 eV below the conduction-band bottom. No positive state was found to be stable in the gap (though the crossing (+1/0) lies only 0.04 eV inside the valence band).", "Counting from the valence-band top, the study from r²SCAN's energies, in the same gap, has (+1/0) at 0.28 eV; (0/−1) at 0.63 eV; (−1/−2) at 2.13 eV.", "At a charge of 0, with two unpaired electrons and 85% of the atoms' spin on one Co, it has 4 P at 2.32 Å, where Al had 4 P at 2.36 Å. At a charge of −1, with three unpaired electrons and 82% of the atoms' spin on one Co, it has 4 P at 2.32 Å, where Al had 4 P at 2.36 Å.", "In HSE06 some of the charge is in a band at a charge of −3, so that state is left out.", "The defect's own relaxation in HSE06 gained 0.26 eV at +2, 0.17 eV at +1, 0.12 eV at 0, 0.08 eV at −1, 0.02 eV at −2 and 0.01 eV at −4.", "At a charge of 0 the defect can capture an electron from the conduction-band bottom, which frees 1.99 eV. The atoms then move, by 1.8 amu^½ Å in mass-weighted distance, and give 0.17 eV to phonons, so the emission peaks at 1.82 eV. Of that relaxation, 0.04 eV is the correction for the cell's size, mostly for the ions' polarisation beyond it. The motion and its forces are only those within the cell. By the forces that set off that motion, the phonons' mean energy is 31 meV, and so the Huang–Rhys factor is 5.3. That makes the band 0.17 eV wide at half its height in the cold, and 0.23 eV at 300 K. The two states' parabolas cross 5.0 eV up, which is the classical barrier to capture without light. Any error in HSE06's gap passes into these energies. Stiff modes rule the phonons' mean energy, so the Huang–Rhys factor is a lower bound. This isn't the light of a transition within Co's own d or f shells, which wasn't calculated. This hybrid's light, as it's calculated here, wasn't checked against measurement.", "Where Co has a partly filled d or f shell, its levels are less sure, since its starting structures and spins come from semilocal functionals, and a hybrid too can misplace such a shell."], "on DD-RSH-CAM": ["Our DFT code then relaxed the perfect cell and nine of the defect's structures in DD-RSH-CAM, on the same lattice. The perfect cell's atoms moved by up to 0.01 Å, which gained 0.01 eV, and the defect's structures were given the same moves beforehand. The valence-band top and the gap of 2.38 eV are DD-RSH-CAM's by our DFT code for the crystal's own cell, whose atoms were relaxed likewise, but on a k-mesh and with its symmetry kept. That widened the gap by 0.01 eV. DD-RSH-CAM's share of exact exchange falls from 100% at short range to 11% at long range, which is the inverse of the crystal's electronic permittivity, and is half way between at 0.4 Å.", "At each structure's end our DFT code searched for a lower electronic state, with the net spin free. The atoms were held in that search, so it can miss a state that is lower only once they have moved. At a charge of +2 the state that counts is that search's, with opposed moments and no net spin, and lies 2.78 eV below the state with no net spin from which the search began, which is part of its gain on relaxing. At a charge of −2 it found a state 0.33 eV lower, with a net moment of 2.0 μB, which isn't counted, since a carrier is in a band or a wide orbital there, which gains too much by exchange with itself in so small a cell.", "With r²SCAN, VASP also relaxed the states that are stable or nearly so in a larger supercell, of 96 atoms whose images lie 13.4 Å apart, and corrected them likewise. That changed their energies by −0.55 eV at +2, −0.44 eV at +1, −0.26 eV at 0, −0.06 eV at −1 and −0.02 eV at −2. DD-RSH-CAM wasn't run in that cell, and its energies at those charges are given the same changes. A still larger cell might move a level by up to as much again, either way. Any other charge takes the change of the nearest one that was repeated.", "As the Fermi level rises through the gap, the defect's charge goes from 0 to −1. (0/−1) lies 0.24 eV above the valence-band top and 2.13 eV below the conduction-band bottom. No positive state was found to be stable in the gap (though the crossing (+1/0) lies only 0.02 eV inside the valence band).", "Counting from the valence-band top, the study from r²SCAN's energies, in HSE06's gap of 2.3 eV, has (+1/0) at 0.28 eV; (0/−1) at 0.63 eV; (−1/−2) at 2.13 eV.", "At a charge of 0, with two unpaired electrons and 79% of the atoms' spin on one Co, it has 4 P at 2.38 to 2.42 Å, where Al had 4 P at 2.35 Å. At a charge of −1, with three unpaired electrons and 92% of the atoms' spin on one Co, it has 4 P at 2.38 Å, where Al had 4 P at 2.35 Å.", "In DD-RSH-CAM some of the charge is in a band at a charge of −3 and −4, so those are left out.", "The defect's own relaxation in DD-RSH-CAM gained 2.84 eV at +2, 0.83 eV at +1, 0.55 eV at 0, 0.32 eV at −1 and 0.11 eV at −2.", "At a charge of 0 the defect can capture an electron from the conduction-band bottom, which frees 2.13 eV. The atoms then move, by 1.4 amu^½ Å in mass-weighted distance, and give 0.13 eV to phonons, so the emission peaks at 2.00 eV. Of that relaxation, 0.04 eV is the correction for the cell's size, mostly for the ions' polarisation beyond it. The motion and its forces are only those within the cell. By the forces that set off that motion, the phonons' mean energy is 32 meV, and so the Huang–Rhys factor is 4.0. That makes the band 0.15 eV wide at half its height in the cold, and 0.21 eV at 300 K. The two states' parabolas cross 7.6 eV up, which is the classical barrier to capture without light. Any error in DD-RSH-CAM's gap passes into these energies. Stiff modes rule the phonons' mean energy, so the Huang–Rhys factor is a lower bound. This isn't the light of a transition within Co's own d or f shells, which wasn't calculated. This hybrid's light, as it's calculated here, wasn't checked against measurement.", "Where Co has a partly filled d or f shell, its levels are less sure, since its starting structures and spins come from semilocal functionals, and a hybrid too can misplace such a shell."]}, "run_times": ["HSE06 single point, with a search for lower states, in our DFT code, 2 runs (48 atoms): 150 to 264 s each on 8 vCPUs (AMD EPYC, Intel Xeon).", "HSE06 relaxation, with a search for lower states, in our DFT code, 10 runs (48 atoms): 112 to 2,167 s each on 8 vCPUs (AMD EPYC, Intel Xeon).", "HSE06 band edges of the host in our DFT code, 2 runs (8 atoms): 19 to 21 s each on 16 vCPUs (Intel Xeon).", "HSE06 relaxation of the host's own cell in our DFT code (8 atoms): 9 s on 8 vCPUs (AMD EPYC).", "DD-RSH-CAM single point, with a search for lower states, in our DFT code, 2 runs (48 atoms): 128 to 385 s each on 8 vCPUs (AMD EPYC).", "DD-RSH-CAM relaxation, with a search for lower states, in our DFT code, 10 runs (48 atoms): 82 to 8,328 s each on 8 vCPUs (AMD EPYC, Intel Xeon).", "DD-RSH-CAM band edges of the host in our DFT code, 2 runs (8 atoms): 19 to 20 s each on 16 vCPUs (Intel Xeon).", "DD-RSH-CAM relaxation of the host's own cell in our DFT code (8 atoms): 35 s on 8 vCPUs (Intel Xeon).", "HSE06 single point of a reference in our DFT code, 2 runs (1 to 2 atoms): 7 to 239 s each on 8 vCPUs (AMD EPYC).", "r²SCAN single point, with a search for lower states, in our DFT code, 5 runs (48 atoms): 33 to 154 s each on 8 vCPUs (AMD EPYC, Intel Xeon).", "r²SCAN single point of a reference in our DFT code, 2 runs (1 to 2 atoms): 3 to 28 s each on 8 vCPUs (AMD EPYC)."]}